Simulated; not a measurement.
{"formula": "CaCuGa2", "space_group": "Cmcm", "property": "Bader charges", "method": {"name": "r²SCAN, with Bader's analysis of the density", "program": "our DFT code", "known_error": "In our tests on over 100 crystals, our DFT code's and VASP's mean charges of an element differed by 0.01 e in the median, and by about 0.3 e at most, in perchlorates, where our DFT code's match a calculation with all the electrons."}, "notes": ["A Bader charge is not an oxidation state: in a salt it's usually smaller, and in an alloy it also counts how the atoms share the space.", "Our own script averages the atoms' charges, and gives any maximum of the density on a bond between two like atoms of a non-metal or metalloid to those atoms.", "Electrons between the atoms, as in an electride, count as an atom's unless the density has a maximum there."], "structure": {"cell": {"a": 4.117, "b": 10.513, "c": 6.831}, "sites": [["Ca", "4c", 0, 0.0632, 0.25], ["Cu", "4c", 0, 0.7826, 0.25], ["Ga", "8f", 0, 0.3471, 0.0582]], "relaxed_in": "r²SCAN", "starting_structure": "a calculated one from the Alexandria database"}, "values": {"mean_charges_e": {"Ca": 1.36, "Cu": -0.63, "Ga": -0.37}, "mean_basin_volumes_Å3": {"Ca": 13.9, "Cu": 17.1, "Ga": 21.4}}, "ground_state": {"method": "r²SCAN", "program": "our DFT code", "energy_above_hull_meV_per_atom": 21, "magnetic_order": "none"}, "run_times": {"this_property": ["Our DFT code, r²SCAN single point with Bader charges (8 atoms, 600 k-points): 37 s on 4 vCPUs (AMD EPYC)."]}}